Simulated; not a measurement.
{"formula": "LaCu2GaAl", "space_group": "I-4m2", "property": "relaxed structure and formation energy", "method": {"name": "r²SCAN", "program": "dft", "known_error": "On alloys and other crystals with few anions or none in our tests, it missed measured formation enthalpies by 0.05 eV per atom and volumes by 1.5% on average. Its competing phases and elements may have used any of our builds. Put on one zero, their energies agreed within 0.13 meV per atom in nine of ten, but about one magnetic run in fifty ended in another state."}, "notes": ["A learned potential took the relaxation's first steps, and DFT finished it. No distortion of lower symmetry was looked for, except any that an order of spins or orbitals brings, so the crystal may be unstable against one.", "The hull is built from a list of measured and predicted phases of these elements, in the same method. Most of those were relaxed by a learned potential and then loosely by DFT, which in a few left the potential's cell as it was.", "In our tests the cohesive energies of 22 transition metals missed by 0.4 eV per atom on average, and a compound carries its elements' errors in proportion.", "The states at the Fermi level are averaged over about 0.1 eV.", "The formation energy is relative to double hcp La, fcc Cu, α-Ga and fcc Al.", "Our list of phases has no other structure of this formula, so none was compared."], "structure": {"cell": {"a": 4.136, "c": 10.777}, "sites": [["La", "2a", 0, 0, 0], ["Cu", "4e", 0, 0, 0.3822], ["Ga", "2c", 0, 0.5, 0.25], ["Al", "2d", 0, 0.5, 0.75]], "relaxed_in": "r²SCAN", "before_relaxation": {"source": "a calculated one from the Alexandria database", "space_group": "I-4m2", "cell": {"a": 4.156, "c": 10.872}, "sites": [["La", "2a", 0, 0, 0], ["Cu", "4e", 0, 0, 0.3836], ["Ga", "2c", 0, 0.5, 0.25], ["Al", "2d", 0, 0.5, 0.75]]}}, "values": {"formation_energy_eV_per_atom": -0.43, "energy_above_hull_meV_per_atom": 64, "cohesive_energy_eV_per_atom": 4.06, "band_gap_eV": 0.0, "states_at_fermi_level_per_eV_per_atom": 0.54, "unenhanced_sommerfeld_coefficient_mJ_per_K2_per_mol_of_atoms": 1.27, "density_g_per_cm3": 6.53, "volume_Å3_per_atom": 18.44, "magnetic_order": "none", "dimensions_of_bonding": 3, "is_polar": false, "nearest_neighbours_Å": {"Cu–Al": 2.51, "Cu–Ga": 2.51, "La–Cu": 3.19}, "neighbours": {"La": "8 Cu at 3.19 Å, 4 Ga at 3.40 Å and 4 Al at 3.40 Å", "Cu": "2 Ga at 2.51 Å, 2 Al at 2.51 Å, 1 Cu at 2.54 Å and 4 La at 3.19 Å", "Ga": "4 Cu at 2.51 Å, 4 Al at 2.92 Å and 4 La at 3.40 Å [distorted cuboctahedron]", "Al": "4 Cu at 2.51 Å, 4 Ga at 2.92 Å and 4 La at 3.40 Å [distorted cuboctahedron]"}, "lowest_mixture_of_other_formulas": [{"formula": "LaGa2", "space_group": "P6/mmm", "share_of_atoms": 0.3, "formation_energy_eV_per_atom": -0.819, "structure_is_from": "the Materials Project"}, {"formula": "La2Cu7Al3", "space_group": "P2/m", "share_of_atoms": 0.3, "formation_energy_eV_per_atom": -0.338, "structure_is_from": "the Materials Project"}, {"formula": "LaCu3Al2", "space_group": "Cmmm", "share_of_atoms": 0.225, "formation_energy_eV_per_atom": -0.401, "structure_is_from": "the Materials Project"}, {"formula": "LaCu9Al4", "space_group": "I4/mcm", "share_of_atoms": 0.175, "formation_energy_eV_per_atom": -0.324, "structure_is_by_analogy": true}], "energy_above_that_mixture_meV_per_atom": 64}, "notes_on_the_results": {"notes": ["No lower state came from starting with parallel or opposed spins."]}, "run_times": {"relaxation_and_ground_state": ["The learned potential PET-MAD, first guess at the structure, which DFT may not use (5 atoms): 11 s on 4 vCPUs (AMD EPYC).", "r²SCAN single point, 10 runs: from 7 s (5 atoms, 400 k-points, light settings) to 28 s (10 atoms, 200 k-points, spin-polarised, light settings) on 4 vCPUs (AMD EPYC), summing to 2.1 min.", "r²SCAN single point (10 atoms, 288 k-points, spin-polarised, light settings): 16 s on 16 vCPUs (AMD EPYC).", "r²SCAN relaxation, 2 runs (5 atoms): 18 s (972 k-points, 4 steps) and 20 s (400 k-points, 7 steps) on 4 vCPUs (AMD EPYC).", "r²SCAN single point with band energies (5 atoms, 512 k-points, bands at 210 k-points): 23 s on 4 vCPUs (AMD EPYC).", "Together these used 18 vCPU-minutes."]}}